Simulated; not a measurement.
{"formula": "C13H14N2O4", "space_group": "P2_1", "property": "band gap under pressure", "method": {"name": "r²SCAN+rVV10, from cells of slightly less and more volume with the shape and atoms relaxed, at 0 K", "program": "dft", "known_error": "In our tests of r²SCAN on nine mostly stiff crystals without moments, the gap's dE/d ln V was on average 1.0 eV from the measured one and its dE/dP 7 meV per GPa, though a soft crystal's error per GPa can be many times that."}, "notes": ["Its molecules, chains or layers are only weakly bound to one another, so the modulus, and any slope per GPa, is rough.", "The remaining notes are on the crystal's structure and ground state.", "In a crystal of molecules, the gap in r²SCAN+rVV10 was typically 35 to 45% narrower than by G₀W₀ in our tests."], "values": {"gap_slope_with_pressure_meV_per_GPa": -83.6, "gap_slope_with_log_volume_eV": 1.24, "least_direct_gap_slope_with_log_volume_eV": 1.43, "hydrostatic_bulk_modulus_GPa": 14.9}, "structure": {"cell": {"a": 6.314, "b": 9.141, "c": 10.135, "beta": 103.3}, "sites": [["C", "2a", 0.0026, 0, 0.0506], ["C", "2a", 0.0229, 0.856, 0.6695], ["C", "2a", 0.0362, 0.8684, 0.1467], ["C", "2a", 0.0794, 0.1172, 0.6995], ["C", "2a", 0.1415, 0.6405, 0.3559], ["C", "2a", 0.1587, 0.9741, 0.7142], ["C", "2a", 0.1915, 0.8958, 0.2838], ["C", "2a", 0.1983, 0.3815, 0.3896], ["C", "2a", 0.2285, 0.4776, 0.0355], ["C", "2a", 0.2309, 0.2448, 0.7347], ["C", "2a", 0.2795, 0.5226, 0.4014], ["C", "2a", 0.3041, 0.6815, 0.7403], ["C", "2a", 0.3409, 0.3873, 0.9464], ["H", "2a", 0.0124, 0.0996, 0.1113], ["H", "2a", 0.1059, 0.7755, 0.1021], ["H", "2a", 0.1276, 1.004, -0.0073], ["H", "2a", 0.2293, 0.4152, 0.128], ["H", "2a", 0.2176, 0.314, 0.6447], ["H", "2a", 0.2771, 0.1756, 0.3916], ["H", "2a", 0.3185, 0.5788, 0.0654], ["H", "2a", 0.3288, 0.9562, 0.7613], ["H", "2a", 0.3241, 0.5647, 0.7286], ["H", "2a", 0.3388, 0.7123, 0.8474], ["H", "2a", 0.3623, 0.7968, 0.451], ["H", "2a", 0.3997, 0.2088, 0.7664], ["H", "2a", 0.4155, 0.7388, 0.6903], ["H", "2a", 0.4509, 0.5399, 0.4461], ["O", "2a", 0.0832, 0.7137, 0.6756], ["O", "2a", 0.2894, 0.0125, 0.3113], ["O", "2a", 0.3343, 0.2684, 0.4354], ["O", "2a", 0.4632, 0.8647, 0.0379], ["N", "2a", 0.185, 0.333, 0.8434], ["N", "2a", 0.2308, 0.7827, 0.3723]], "relaxed_in": "r²SCAN+rVV10", "starting_structure": "a measured one from the Crystallography Open Database"}, "ground_state": {"method": "r²SCAN+rVV10", "program": "dft", "energy_above_hull_meV_per_atom": 193, "band_gap_eV": 3.44, "magnetic_order": "none"}, "notes_on_the_results": {"notes": ["With 2% less and more volume (steps of 0.02 in ln V), and the shape and atoms relaxed, the pressure changes by +0.33 and −0.27 GPa, which is a bulk modulus of 14.9 GPa. Each 1% of volume changes a by 0.30%, b by 0.30% and c by 0.46%, and the angles too.", "The r²SCAN+rVV10 gap changes by −25 meV when squeezed and by +25 meV when stretched, so dE/d ln V is 1.24 eV and dE/dP is −83.6 meV per GPa.", "The least direct gap changes by −31 meV when squeezed and by +26 meV when stretched, so its dE/d ln V is 1.43 eV and its dE/dP is −96.1 meV per GPa."]}, "run_times": {"this_property": ["r²SCAN+rVV10 relaxation in a fixed cell, 9 runs (66 atoms, 72 k-points): from 39 s (1 step) to 4.7 min (12 steps) on 16 vCPUs, summing to 15 min.", "r²SCAN+rVV10 single point with band energies, 3 runs (66 atoms, 20 k-points, bands at 51 k-points): 20 to 86 s each on 16 vCPUs, summing to 2.1 min.", "Together these used 4.5 vCPU-hours."]}}